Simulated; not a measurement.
{"formula": "Sc9In3O2", "space_group": "P-3m1", "property": "electron–phonon coupling and superconductivity", "method": {"name": "An attempt at harmonic phonons and their coupling to the electrons by linear response in r²SCAN, without spin–orbit coupling, and then at the isotropic Eliashberg equations, with an assumed μ* of 0.13, the conventional value (arXiv:cond-mat/9604124), which we take at the phonons' root mean square energy", "program": "dft", "known_error": "In our tests on 39 superconductors it gave 0.3 to 5.5 times the measured transition temperature, and typically 1.3 times, on 20 its λ was typically 1.5 times the value inferred from experiment, and a few metals that hardly superconduct, or don't, got transitions of up to 12 K."}, "notes": ["Spin fluctuations are left out, and if they are strong here they would lower the transition, or remove it.", "The remaining notes are on the crystal's structure and ground state.", "r²SCAN can give a metal moments that are too large, or that the real one lacks, and can choose the wrong order."], "caution": "Some of these results are doubtful; see the notes after them.", "structure": {"cell": {"a": 6.321, "c": 7.745}, "sites": [["Sc", "3e", 0.5, 0, 0], ["Sc", "6i", 0.1665, 0.8335, 0.3329], ["In", "1a", 0, 0, 0], ["In", "2d", "1/3", "2/3", 0.6663], ["O", "2d", "1/3", "2/3", 0.1608]], "relaxed_in": "r²SCAN", "starting_structure": "a calculated one from the Alexandria database"}, "values": {"electron_phonon_coupling_lambda": null, "superconducting_temperature_K": null}, "ground_state": {"method": "r²SCAN", "program": "dft", "energy_above_hull_meV_per_atom": 9, "magnetic_order": "ferromagnetic"}, "notes_on_the_results": {"notes": ["No value is given. The ground state has moments, which a run in PBEsol didn't keep, and this calculation is of the crystal without them.", "The run's numbers follow all the same. They may be far off.", "The DFT code relaxed the crystal again in r²SCAN, where its volume is 0.1% smaller. Linear response gave its harmonic phonons and their coupling to the electrons, on a mesh that stands for a supercell 13 Å wide. The electrons' smearing of 0.4 eV, with which the phonons were calculated, can hide a weak charge-density wave. For the sums over the Fermi surface, the phonons and their coupling were interpolated onto a much denser mesh.", "Coupling: λ = 0.54, with 1.07 states per eV per atom at r²SCAN's Fermi level. The density of states is averaged over much less than 0.1 eV, and a mean over that range differs from it. The phonons that couple have a logarithmic mean of 20.7 meV and a root mean square of 24.9 meV, so λ⟨ω²⟩ = 333 meV². That product goes inversely as the mass of the atoms that move, so it weighs light atoms most, and compares the strength of scattering only between crystals of like masses. The highest phonon is 52.0 meV.", "Phonons under 21.9 meV give half of λ. By wavevector, the 48% of the zone that couples most strongly gives half. The three lowest of the 42 branches give 11%. By the atoms that move, Sc gives 0.38, In gives 0.10 and O gives 0.06.", "Transition: the isotropic Eliashberg equations give 2.2 K with an assumed repulsion of μ* = 0.13 at the phonons' root mean square energy, 3.5 K with 0.10 and 1.2 K with 0.16. McMillan's formula gives 2.4 K, and Allen and Dynes's 2.5 K.", "The anisotropic equations, which let the gap vary over the Fermi surface as it can in a clean crystal, and follow the density of states away from the Fermi level, give 2.5 K. At a quarter of that temperature, the middle 90% of the states at the Fermi level have gaps of 0.27 to 0.44 meV, a spread of 47% of their mean.", "The coupling makes the electrons 1 + λ = 1.54 times as heavy, and with that their heat capacity over the temperature is γ = 54.33 mJ/(mol K²) per formula unit. The bands alone give a plasma energy of E = 2.4 eV and a Fermi speed of v = 0.20 × 10⁶ m/s, in the mean over directions. Without defects, the London penetration depth is then ħc√(1 + λ)/E = 103 nm. Mitrović's fit gives a superconducting gap of Δ = 0.33 meV for the isotropic transition, and so a coherence length of ħv/(πΔ(1 + λ)) = 81.2 nm.", "With an eighth of the points on the mesh for the Fermi surface, λ comes out within 1%, and the transition within 0.1 K. The density of states on the mesh for the Fermi surface is 3% below the converged one, so λ is probably about as much too low. The figure that is given for the states at the Fermi level is the converged one, and not the mesh's. The phonons' own mesh wasn't refined. The phonons were calculated directly at none of the wavevectors that would double the primitive cell, so an instability there could be missed."]}, "run_times": {"this_property": ["r²SCAN single point (14 atoms, 36 k-points): 6 s on 4 vCPUs (Intel Xeon).", "r²SCAN single point (14 atoms, 448 k-points): 8 s on 16 vCPUs (Intel Xeon).", "r²SCAN relaxation (14 atoms, 144 k-points, 5 steps): 11 s on 16 vCPUs (Intel Xeon).", "r²SCAN DFPT electron–phonon coupling with its ground state, Boltzmann resistivity and Eliashberg equations (14 atoms, 72 k-points, 9-point q-mesh, 1,944-point fine k- and q-mesh): 26 min on 60 vCPUs (AMD EPYC).", "Together these used 26 vCPU-hours."]}}